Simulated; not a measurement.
{"formula": "C16H13ClN2O3", "space_group": "Cc", "property": "effective masses", "method": {"name": "r²SCAN+rVV10 without spin–orbit coupling or phonons, as the bare bands' conductivity masses, averaged over each edge's carriers at 300 K", "program": "The DFT code and BoltzTraP2 26.3.1"}, "notes": ["A carrier's mass is the harmonic mean over directions.", "The distance to the next band is the least at one k-point, among the states within 0.1 eV of the edge.", "Values are capped at 50 mₑ. A heavier mass is only rough, and the interpolation's noise can make it far too light.", "Coordinates of k are in the reciprocal axes of the conventional cell.", "The remaining notes are on the crystal's structure and ground state.", "In a crystal of molecules, the gap in r²SCAN+rVV10 was typically 35 to 45% narrower than by G₀W₀ in our tests."], "caution": "Some of these results are doubtful; see the notes after them.", "values": {"electron_mass_mₑ": 3.1, "electron_masses_by_direction_mₑ": {"at 15° from the normal to the bc plane": 1.6, "along b": 3.6, "at 15° from c": 16}, "electron_density_of_states_mass_mₑ": 3.1, "effective_density_of_conduction_states_at_300_K_per_cm3": 1.4e+20, "conduction_bottom_at": "zone-boundary point k = (1, 0, 0)", "distance_to_the_next_conduction_band_eV": 0.0, "hole_mass_mₑ": 8.0, "hole_masses_by_direction_mₑ": {"along b": 3.4, "at 13° from the normal to the bc plane": 14, "at 13° from c": "over 50"}, "hole_density_of_states_mass_mₑ": 11, "effective_density_of_valence_states_at_300_K_per_cm3": 9.1e+20, "valence_top_at": "near k = (0, 0.37, 0)", "distance_to_the_next_valence_band_eV": 0.0}, "structure": {"cell": {"a": 24.355, "b": 4.607, "c": 12.33, "beta": 99.74}, "sites": [["C", "4a", 0, 0.0107, 0], ["C", "4a", 0.0362, 0.1473, 0.4509], ["C", "4a", 0.0465, 0.2518, 0.6319], ["C", "4a", 0.065, 0.3798, 0.7329], ["C", "4a", 0.0678, 0.3179, 0.5357], ["C", "4a", 0.108, 0.4209, 0.236], ["C", "4a", 0.1113, 0.4811, 0.0416], ["C", "4a", 0.1311, 0.3539, 0.1423], ["C", "4a", 0.2505, 0.1389, 0.4167], ["C", "4a", 0.2561, 0.2241, 0.526], ["C", "4a", 0.2845, 0.2533, 0.3473], ["C", "4a", 0.2963, 0.4288, 0.5654], ["C", "4a", 0.3234, 0.4631, 0.3866], ["C", "4a", 0.3298, 0.4456, 0.9965], ["C", "4a", 0.3698, 0.2225, 0.04], ["C", "4a", 0.4605, 0.2696, 0.451], ["H", "4a", 0.0394, 0.1389, 0.3647], ["H", "4a", 0.0459, 0.3306, 0.8038], ["H", "4a", 0.1242, 0.3111, 0.3124], ["H", "4a", 0.1289, 0.4235, 0.9695], ["H", "4a", 0.1644, 0.1957, 0.1492], ["H", "4a", 0.2293, 0.1328, 0.579], ["H", "4a", 0.28, 0.1762, 0.2632], ["H", "4a", 0.3019, 0.5084, 0.1512], ["H", "4a", 0.3497, 0.4425, 0.8331], ["H", "4a", 0.3737, 0.1672, 0.1272], ["H", "4a", 0.4278, 0.1075, 0.7849], ["H", "4a", 0.436, 0.4372, 0.7662], ["H", "4a", 0.436, 0.1761, 0.6025], ["O", "4a", 0.0053, 0.0491, 0.6103], ["O", "4a", 0.4196, 0.2621, 0.73], ["O", "4a", 0.4538, 0.2282, 0.3498], ["N", "4a", 0.3982, 0.0933, 0.9754], ["N", "4a", 0.4342, 0.1161, 0.5202], ["Cl", "4a", 0.2007, 0.1164, 0.8645]], "relaxed_in": "r²SCAN+rVV10", "starting_structure": "a measured one from the Crystallography Open Database"}, "ground_state": {"method": "r²SCAN+rVV10", "program": "dft", "energy_above_hull_meV_per_atom": 273, "magnetic_order": "none"}, "notes_on_the_results": {"notes": ["Holes, whose edge lies at a point near k = (0, 0.37, 0): 3.37 mₑ along b, 13.6 at 13° from the normal to the bc plane and 210 at 13° from c, with a harmonic mean of 7.99. Their density-of-states mass, with all bands and valleys, is 10.9 mₑ. At the edge's own wavevector, the next band lies 0.03 eV lower. Among the states within 0.1 eV of the edge, that vertical distance falls to zero.", "A check of the slopes at some points suggests that the interpolation makes the electrons about 10% too heavy."], "on_the_method": {"known_error": "We have no test on crystals of molecules or on bands as narrow as its electrons' and holes', whose masses depend strongly on the functional, and whose real carriers often hop as small polarons."}}, "run_times": {"this_property": ["r²SCAN+rVV10 single point with band energies, 7 runs (70 atoms, 25 k-points): from 17 s (bands at 1 k-point) to 3.1 min (bands at 320 k-points) on 16 vCPUs (Intel Xeon), summing to 12 min.", "BoltzTraP2, band interpolation and Boltzmann transport (70 atoms, 6 bands, 324 irreducible k-points): 12 s on 4 vCPUs (AMD EPYC).", "Together these used 3.1 vCPU-hours."]}}